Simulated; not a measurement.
{"formula": "Mg2Ni3Si", "space_group": "P6_3/mmc", "property": "Bader charges", "method": {"name": "r²SCAN, with Bader's analysis of the density", "program": "our DFT code", "known_error": "In our tests on over 100 crystals, our DFT code's and VASP's mean charges of an element differed by 0.01 e in the median, and by about 0.3 e at most, in perchlorates, where our DFT code's match a calculation with all the electrons."}, "notes": ["A Bader charge is not an oxidation state: in a salt it's usually smaller, and in an alloy it also counts how the atoms share the space.", "Our own script averages the atoms' charges, and gives any maximum of the density on a bond between two like atoms of a non-metal or metalloid to those atoms.", "Electrons between the atoms, as in an electride, count as an atom's unless the density has a maximum there."], "structure": {"cell": {"a": 4.919, "c": 7.381}, "sites": [["Mg", "4f", "1/3", "2/3", 0.0632], ["Ni", "6h", 0.831, 0.662, 0.25], ["Si", "2a", 0, 0, 0]], "relaxed_in": "r²SCAN", "starting_structure": "a calculated one from the Alexandria database"}, "values": {"mean_charges_e": {"Mg": 1.59, "Ni": -0.97, "Si": -0.27}, "mean_basin_volumes_Å3": {"Mg": 5.5, "Ni": 16.8, "Si": 16.1}}, "ground_state": {"method": "r²SCAN", "program": "our DFT code", "energy_above_hull_meV_per_atom": 11, "magnetic_order": "none"}, "notes_on_the_results": {"notes": ["The remaining notes are on the crystal's structure and ground state.", "The crystal lies 11 meV per atom above another structure of this formula, one from the Materials Project in space group R-3m."]}, "run_times": {"this_property": ["Our DFT code, r²SCAN single point with Bader charges (12 atoms, 700 k-points): 31 s on 4 vCPUs (Intel Xeon)."]}}